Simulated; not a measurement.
{"formula": "Mg10Si3O14(OH)4", "space_group": "Pnnm", "property": "the elastic constants, and the bulk, shear and Young's moduli", "method": {"name": "small strains, starting from the crystal as relaxed in PBEsol", "program": "our DFT code", "run_in": "PBEsol", "as_run": ["Our DFT code strained the relaxed crystal, in PBEsol."], "in_general": "The cell is strained slightly along each independent direction, its atoms are relaxed, and the elastic constants are read from the stresses, in the ground state's own method and magnetic order. The moduli are Hill's means for a dense polycrystal at 0 K. They say how a perfect crystal gives at first, and nothing of when it yields or breaks. Our DFT code, VASP or ABINIT gives the forces and stresses, and our own scripts fit the constants to them. Outside our DFT code they also relax the atoms, and they correct VASP's stress for its cutoff."}, "notes": ["Our DFT code strained the relaxed crystal, in PBEsol."], "values": {"bulk_modulus_in_GPa": 144, "shear_modulus_in_GPa": 92, "Young's_modulus_in_GPa": 227}, "structure": {"cell": {"a": 5.112, "b": 13.983, "c": 8.743}, "sites": [["Mg", "4e", 0, 0, 0.3411], ["Mg", "4f", 0, 0.5, 0.3221], ["Mg", "4g", 0.3336, 0.1745, 0], ["Mg", "8h", 0.1569, 0.823, 0.1761], ["H", "8h", 0.0823, 0.1894, 0.3992], ["Si", "2a", 0, 0, 0], ["Si", "4g", 0.0154, 0.3764, 0], ["O", "4g", 0.0091, 0.2584, 0], ["O", "4g", 0.2949, 0.587, 0], ["O", "4g", 0.3039, 0.9209, 0], ["O", "8h", 0.0207, 0.2464, 0.342], ["O", "8h", 0.1451, 0.0734, 0.1453], ["O", "8h", 0.1684, 0.4141, 0.1567]], "relaxed_in": "PBEsol", "starting_structure": "a published one from the Crystallography Open Database, whose coordinates are uncertain"}, "notes_on_the_results": {"notes": ["Elastic constants in GPa (atoms relaxed under strains of about 1%, x along a and y in the plane of a and b): C₁₁ = 266, C₁₂ = 68.4, C₁₃ = 91.4, C₂₂ = 292, C₂₃ = 75.5, C₃₃ = 272, C₄₄ = 85.9, C₅₅ = 91.3, C₆₆ = 85.4.", "A polycrystal, by Hill's mean: bulk modulus 144 GPa, shear modulus 91.7 GPa, Young's modulus 227 GPa, Poisson's ratio 0.24."]}, "run_times": {"this_calculation": ["Our DFT code, PBEsol relaxation in a fixed cell for the elastic constants, 7 runs (70 atoms, 36 k-points): from 14 s (1 step) to 70 s (5 steps) on 16 vCPUs, summing to 4.6 min."]}}